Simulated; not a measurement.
{"formula": "NaVSi2O6", "space_group": "C2/c", "property": "lattice thermal conductivity", "of": {"temperature_K": 300}, "method": {"name": "the phonons' Boltzmann equation with three-phonon, four-phonon and isotope scattering but none by spins, and wave-like tunnelling between branches, on forces from r²SCAN+U", "program": "The DFT code, phono3py 4.13 and FourPhonon 1.3, with our own scripts for the force constants", "known_error": "In our test of r²SCAN near 300 K on 44 crystals that are bonded in three dimensions, it lay typically 13% above single crystals' measured values and 50% above polycrystals', and one in ten was off by a factor of 2. None of those was a metal or a magnet, or held hydrogen."}, "notes": ["The conductivity is a mean over directions, for the perfect lattice as it is at 0 K, whether or not that survives to this temperature.", "The force constants were fitted to the forces in 70 randomly displaced supercells, with Born charges found by perturbation theory with PBEsol+U, on the crystal as relaxed in that, with a U of 2.4 eV on V.", "The forces are those of the antiferromagnetic state that was calculated, at 0 K. Heat that the spins carry is left out, and so is their scattering of phonons. That scattering would lower the lattice's part, above all where the spins are disordered. In our test at 300 K, MnF₂, MnO and MnTe, and NiO and Fe₂O₃ with a U, came out at 0.7 to 1.4 times their measured conductivities, but Cr₂O₃ at 3.4 times.", "The strongest bonds set the cubic forces' share, which says little of a loosely held atom.", "The carriers' medians are weighted by the heat that each mode carries, and that of the free path needn't be the product of the other two. These medians follow whichever modes still carry the heat, so more scattering can raise them.", "Branches are counted from the lowest at each wavevector.", "The phonons' mesh has 350 wavevectors, and a listed mode's share of the heat is that of all its equivalent wavevectors together. The modes nearest Γ also stand for the longer waves that the mesh misses, so their shares, and those of the lowest frequencies, depend on the mesh.", "Tunnelling between branches is in the conductivity, and is left out of the shares of the heat and of the medians.", "An element's sites are numbered in the order in which the structure lists them.", "The heat capacity and the diffusivity too are the vibrations' alone.", "Wavevectors q are in the reciprocal axes of the conventional cell.", "The remaining notes are on the crystal's structure and ground state.", "In our tests on oxides, the gap in r²SCAN with a U missed measured ones by 0.5 eV on average, and was about as often too wide as too narrow.", "r²SCAN+U can choose the wrong magnetic order, or give one to a crystal that really has none."], "structure": {"cell": {"a": 9.657, "b": 8.72, "c": 5.303, "beta": 106.69}, "sites": [["Na", "4e", 0, 0.199, 0.25], ["V", "4e", 0, 0.5935, 0.25], ["Si", "8f", 0.2078, 0.091, 0.7581], ["O", "8f", 0.1165, 0.4189, 0.1479], ["O", "8f", 0.1372, 0.2573, 0.6904], ["O", "8f", 0.1475, 0.01, 0.9852]], "relaxed_in": "r²SCAN+U (U = 1 eV on V)", "starting_structure": "a measured one from the Crystallography Open Database"}, "values": {"conductivity_W_per_m_K": 8.5, "conductivity_by_axis_W_per_m_K": {"a": 7.3, "b": 7.2, "c": 12}, "principal_conductivities_W_per_m_K": [6.9, 7.2, 12], "isotopically_pure_conductivity_W_per_m_K": 8.5, "conductivity_in_100_nm_grains_W_per_m_K": 5.7, "conductivity_by_axis_within_one_100_nm_grain_W_per_m_K": {"a": 4.8, "b": 4.5, "c": 8.3}, "frequency_below_which_heat_is_carried_in_100_nm_grains_cm-1": {"50%": 115, "90%": 335}, "percent_of_heat_by_the_lowest_three_branches_in_100_nm_grains": 54, "lattice_thermal_diffusivity_mm2_per_s": 3.3, "isochoric_heat_capacity_MJ_per_m3_K": 2.57, "heat_carriers": {"median_free_path_nm": 39, "median_speed_km_per_s": 4.1, "median_lifetime_ps": 8.2, "percent_of_heat_capacity_that_carries_half_the_heat": 0.67}, "frequency_below_which_heat_is_carried_cm-1": {"50%": 83, "90%": 280}, "percent_of_heat_by_frequency_cm-1": {"0 to 50": 20, "50 to 100": 41, "100 to 150": 12, "150 to 200": 9, "200 to 250": 7, "250 to 300": 3, "300 to 350": 3, "350 to 400": 1, "over 400": 5}, "percent_of_heat_by_branch": {"1": 24, "2": 28, "3": 18, "4": 2, "5": 2, "6": 2, "7 to 60": 25}, "modes_that_carry_the_most_heat": [{"branch": 3, "at": "q = (1/5, 0, 0)", "equivalent_wavevectors": 2, "frequency_cm-1": 56, "speed_km_per_s": 7.6, "lifetime_ps": 27, "percent_of_heat": 3.4}, {"branch": 2, "at": "q = (0, 0, 1/7)", "equivalent_wavevectors": 2, "frequency_cm-1": 42, "speed_km_per_s": 4.4, "lifetime_ps": 55, "percent_of_heat": 3.0}, {"branch": 1, "at": "q = (0, 1/5, 0)", "equivalent_wavevectors": 2, "frequency_cm-1": 33, "speed_km_per_s": 4.0, "lifetime_ps": 74, "percent_of_heat": 2.9}, {"branch": 3, "at": "q = (0, 1/5, 0)", "equivalent_wavevectors": 2, "frequency_cm-1": 57, "speed_km_per_s": 7.3, "lifetime_ps": 21, "percent_of_heat": 2.7}, {"branch": 1, "at": "q = (1/5, 0, 0)", "equivalent_wavevectors": 2, "frequency_cm-1": 30, "speed_km_per_s": 5.1, "lifetime_ps": 46, "percent_of_heat": 2.5}, {"branch": 2, "at": "q = (1/5, 1/5, 0)", "equivalent_wavevectors": 4, "frequency_cm-1": 46, "speed_km_per_s": 4.4, "lifetime_ps": 30, "percent_of_heat": 2.4}, {"branch": 2, "at": "q = (0, 1/5, 0)", "equivalent_wavevectors": 2, "frequency_cm-1": 41, "speed_km_per_s": 5.1, "lifetime_ps": 36, "percent_of_heat": 2.2}, {"branch": 1, "at": "q = (1/5, 1/5, 0)", "equivalent_wavevectors": 4, "frequency_cm-1": 41, "speed_km_per_s": 4.0, "lifetime_ps": 33, "percent_of_heat": 2.2}], "heat_capacity_weighted_anharmonic_linewidth_percent_of_frequency": 1.4, "cubic_forces_at_classical_thermal_displacements_percent_of_harmonic": 14, "four_phonon_percent_of_heat_carrying_phonons_scattering": 9, "tunnelling_percent_of_conductivity": 7}, "ground_state": {"method": "r²SCAN+U", "program": "dft", "energy_above_hull_meV_per_atom": 0, "magnetic_order": "antiferromagnetic"}, "notes_on_the_results": {"notes": ["The direction of the lowest principal value lies 1° from the normal to b and c.", "The conductivity would be 11% higher without four-phonon scattering, and unchanged in the relaxation-time approximation.", "Our own correction for the longest sound waves, which phono3py's mesh samples poorly, gives 16% of the conductivity.", "The grains' walls are taken to scatter every phonon. The conductivity in grains includes 0.57 W/(m K) of tunnelling, which was calculated again with the walls' scattering added to the modes' widths. The values by axis within one grain include tunnelling.", "Tunnelling isn't calculated again for the mean values without four-phonon scattering and with one isotope of each element, but is held at 0.56 W/(m K).", "By the fitted force constants, the lowest optical mode at Γ is 117 cm⁻¹, with 77% of its kinetic energy on Na and 11% on Si; and the lowest mode of the waves that double the cell, at the zone-boundary point q = (1, 0, 0), is 71 cm⁻¹, with 53% of its kinetic energy on O (39% on O3 and 11% on O1), 23% on Na and 15% on Si. A mode can be low because its atoms are heavy, so these shares needn't show which atom is held most loosely.", "A separate calculation of its harmonic spectrum, by frozen waves, found no imaginary mode at its own wavevectors."]}, "run_times": {"this_property": ["Drawing of randomly displaced supercells: 2 s on 4 vCPUs (AMD EPYC).", "r²SCAN+U single point, 74 runs (spin-polarised): from 26 s (60 atoms, 12 k-points) to 3.6 min (100 atoms, 9 k-points) on 16 vCPUs, summing to 99 min.", "PBEsol+U single point, 4 runs (20 atoms, spin-polarised): from 13 s (30 k-points, light settings) to 19 s (45 k-points) on 4 vCPUs (AMD EPYC), summing to 62 s.", "PBEsol+U single point (20 atoms, 175 k-points, spin-polarised): 18 s on 16 vCPUs (AMD EPYC).", "PBEsol+U search for the lowest filling of the orbitals, 2 runs (20 atoms, 12 k-points, spin-polarised, light settings): 8 to 41 s each on 4 vCPUs (AMD EPYC).", "PBEsol+U relaxation (20 atoms, 45 k-points, spin-polarised, 5 steps): 14 s on 16 vCPUs (AMD EPYC).", "PBEsol+U single point with band energies, 2 runs (20 atoms, 175 k-points, spin-polarised): 29 s (bands at 43 k-points) and 33 s (bands at 107 k-points) on 16 vCPUs (AMD EPYC).", "PBEsol+U DFPT permittivity and Born charges with their ground state (20 atoms, 75 k-points, 144-point k-mesh for the field's response in a reduced basis, spin-polarised): 3.3 min on 16 vCPUs (AMD EPYC).", "phono3py and FourPhonon, phonon Boltzmann transport with three-phonon scattering and randomly sampled four-phonon processes, after a fit of force constants to given forces (20 atoms, 350 three-phonon q-points): 6.7 min on 16 vCPUs (AMD EPYC).", "Together these used 30 vCPU-hours."]}}